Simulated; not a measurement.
{"material": "amorphous As₂₉Sb₂₂Se₃₀Te₁₉", "nominal_atomic_percent": {"As": 29.0, "Sb": 22.0, "Se": 30.0, "Te": 19.0}, "how_its_cells_were_made": "A learned potential (a NEP) cooled 6 melts of about 100 atoms (starting temperature 1200 K) at 0.7 to 2.1 K/ps, under 0.3 GPa, and another, PET-MAD, annealed them. VASP, in r²SCAN+rVV10 without spin, then relaxed each glass's atoms and volume at 0 K. The melts were cooled under a load, which was chosen to bring six trial glasses near their measured densities. So fast a quench leaves more disorder than a real glass has, and the composition may really crystallise or unmix.", "cell": "Number 4 of 6. One cell's values scatter about the glass's.", "atoms_in_the_cell": {"As": 30, "Sb": 22, "Se": 30, "Te": 19}, "structure": {"method": "A learned potential's quench, last relaxed in r²SCAN+rVV10 by our DFT code.", "cubic_cell_side_angstrom": 14.654, "positions_angstrom": {"As": [[10.81, 0.58, 0.27], [8.61, 9.99, 4.72], [3.48, 7.9, 12.12], [12.98, 3.17, 0.55], [4.71, 14.41, 1.61], [3.98, 1.4, 9.84], [3.85, 4.74, 4.55], [13.03, 1.04, 13.85], [5.75, 11.22, 2.55], [3.66, 3.98, 12.18], [9.88, 4.76, 0.57], [14.19, 14.61, 1.18], [2.49, 12.44, 2.52], [0.23, 4.92, 3.74], [1.6, 9.38, 11.48], [6.28, 4.03, 9.2], [14.15, 2.07, 2.47], [3.97, 3.5, 8.47], [10.81, 2.68, 1.63], [7.36, 5.49, 4.85], [5.3, 6.11, 6.07], [2.63, 4.77, 10.11], [3.84, 6.94, 9.85], [13.97, 11.41, 13.57], [10.47, 6.65, 8.31], [1.9, 7.4, 8.35], [2.07, 9.81, 7.7], [6.74, 9.07, 3.33], [8.84, 11.75, 10.39], [11.19, 8.76, 9.49]], "Sb": [[11.36, 3.55, 8.29], [0.17, 12.42, 5.81], [13.63, 8.96, 4.49], [6.39, 1.01, 12.74], [11.66, 0.5, 6.05], [3.02, 12.75, 13.86], [12.03, 7.95, 0.56], [8.35, 1.62, 4.8], [13.3, 9.61, 8.01], [5.13, 4.75, 0.72], [4.59, 8.35, 4.8], [11.18, 11.44, 2.44], [8.45, 13.17, 0.39], [6.0, 5.21, 11.6], [14.14, 4.01, 11.18], [4.13, 0.88, 4.03], [0.6, 0.83, 8.18], [10.52, 5.53, 12.67], [4.75, 11.31, 10.1], [7.22, 8.23, 8.64], [12.65, 13.52, 10.76], [8.32, 6.85, 1.53]], "Se": [[3.05, 0.59, 0.04], [11.54, 5.84, 1.99], [10.59, 11.59, 14.59], [13.18, 7.43, 6.55], [9.11, 7.24, 6.49], [1.72, 5.29, 5.58], [9.12, 0.53, 6.98], [8.48, 14.12, 12.55], [10.38, 13.4, 9.44], [6.3, 6.92, 14.54], [12.83, 6.68, 13.1], [13.76, 4.51, 8.64], [9.55, 8.12, 14.28], [12.36, 11.37, 6.1], [0.69, 9.41, 13.69], [14.56, 0.32, 5.44], [10.31, 8.99, 3.35], [6.32, 14.62, 5.03], [8.75, 6.65, 10.08], [6.66, 0.96, 0.95], [11.98, 14.41, 2.28], [14.57, 13.06, 8.96], [0.8, 12.98, 12.5], [12.66, 11.0, 11.55], [7.7, 3.62, 6.32], [3.24, 13.13, 4.7], [4.51, 13.34, 11.83], [1.5, 9.57, 5.37], [3.53, 10.28, 2.23], [12.33, 1.09, 8.54]], "Te": [[3.66, 6.39, 2.49], [8.83, 12.48, 3.65], [0.1, 7.6, 10.22], [6.89, 12.74, 8.89], [6.71, 1.45, 9.64], [6.45, 11.16, 0.02], [6.74, 3.77, 2.81], [11.52, 2.97, 11.7], [0.0, 11.68, 2.96], [0.25, 7.25, 2.51], [0.93, 1.59, 11.14], [4.67, 10.12, 7.11], [2.36, 5.87, 13.44], [3.35, 14.41, 7.92], [7.75, 3.53, 13.05], [6.51, 9.43, 11.25], [11.75, 3.28, 5.45], [9.37, 10.2, 8.29], [1.7, 3.47, 2.05]]}}, "density": {"method": "The volume that VASP's r²SCAN+rVV10 gave after the learned potential's quench.", "known_error": "It was about 4% under the measured density in 32 chalcogenide glasses and films.", "g_per_cm3": 5.13}, "thermal_conductivity": {"method": "Calculated by the harmonic theory of Allen and Feldman, in r²SCAN+rVV10 without spin, by our plane-wave PAW DFT code. That relaxed the cell's atoms again at its volume, to 0.003 eV/Å, and found its force constants by perturbation theory, at 300 eV and Γ. They were interpolated to 4×4×4 wavevectors, with the long-ranged forces of the Born charges. A mode's diffusivity sums its couplings to the others by the heat flux, and we gave that sum's delta function a Gaussian's standard deviation of 0.33 meV, which is four spacings of the lower half of the modes. The modes have Bose–Einstein statistics, and the structure is frozen at every temperature. Anharmonicity, the long free paths of sound waves, any electrons' heat and a film's interfaces are left out.", "known_error": "It usually reads low, and it failed its check on changes. For about 35 chalcogenide glasses and films at room temperature, it gave a median of about 0.75 of the measured value, and 0.6 to 1.15 for eight in ten. Most bulk selenides read about 0.7, as did Ge₂Sb₂Te₅, the best-measured film, while one laboratory's films and two Te-rich glasses mostly read high. It followed the changes among bulk Ge–Ga–Se glasses, but among like tellurides it did worse than assuming none. Other temperatures are unchecked, and many such glasses soften or crystallise below 600 K.", "cautions": ["Some of these results are doubtful; see the notes after them."], "at_300_k_w_per_m_k": 0.135, "along_x_y_and_z_at_300_k_w_per_m_k": [0.146, 0.141, 0.119], "by_temperature_w_per_m_k": {"100 K": 0.125, "150 K": 0.131, "200 K": 0.134, "250 K": 0.135, "300 K": 0.135, "400 K": 0.136, "500 K": 0.136, "600 K": 0.137}, "notes_on_the_results": {"cautions": ["In this cell, some interpolated modes away from Γ are imaginary, and are left out."]}}, "dielectric_response": {"method": "Perturbation theory in r²SCAN+rVV10 by our DFT code, on one shifted k-point, with the ions' part from the harmonic modes at Γ. One soft mode can dominate that part in a cell.", "known_error": "These weren't checked against measurements, and defect levels in a quenched cell's gap can inflate them. In 99 chalcogenide cells the electronic constant was a median 6% above that of a method in VASP, and the static one 9%. In this cell, the program warned that the k-points may be too few for this response.", "electronic_dielectric_constant": 13.5, "static_dielectric_constant": 24.6, "mean_born_charges_e": {"As": 0.63, "Sb": 3.21, "Se": -2.01, "Te": -1.54}}, "notes_on_the_results": {"remarks": ["1 of the 6 melts showed Bragg peaks at first, and ended amorphous only when cooled again, faster."]}, "run_times": ["r²SCAN+rVV10 relaxation, perturbation theory with a field and Allen–Feldman sums in our DFT code (101 atoms): 1,190 s on 16 vCPUs (AMD EPYC)."]}